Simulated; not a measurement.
{"formula": "Ge", "space_group": "Fd-3m", "property": "electronic permittivity and Born charges", "method": {"name": "HSE06 perturbation theory, with the ions held, on the structure from r²SCAN", "program": "dft", "known_error": "In our tests of HSE06 on 19 crystals without moments, the electronic permittivity was typically 2% from the measured one, and at worst 35% too low."}, "notes": ["Those differ slightly, which adds to the error of any difference between the runs, and can by itself fail a check.", "The structure's stability wasn't tested in HSE06."], "caution": "Some of these results are doubtful; see the notes after them.", "values": {"electronic_permittivity": null, "refractive_index": null, "principal_refractive_indices": null, "birefringence": null, "reflectance_below_the_gap": null, "electronic_polarisability_Å3_per_formula_unit": null, "electronic_permittivity_tensor": null, "born_charges_e": null}, "structure": {"origin_choice": 2, "cell": {"a": 15.249}, "sites": [["Ge", "8a", 0.125, 0.125, 0.125], ["Ge", "32e", 0.2169, 0.2169, 0.2169], ["Ge", "96g", 0.0674, 0.0674, 0.3704]], "relaxed_in": "r²SCAN", "starting_structure": "a calculated one from the Materials Project"}, "ground_state": {"method": "r²SCAN", "program": "dft", "energy_above_hull_meV_per_atom": 45, "magnetic_order": "none"}, "notes_on_the_results": {"notes": ["The numbers that follow are only as calculated, and are too unsure to count as results. The response to a field didn't converge with the k-points of our usual mesh, and no finer one was run.", "Electronic permittivity ε∞, with the ions held: 10.07. Well below the gap and above the vibrations, the mean gives a refractive index of 3.174.", "Born charges in e, as means over directions: Ge1 −0.10, Ge2 −0.14, Ge3 +0.06.", "Where the gap without exact exchange is narrow or closed, as it is here, HSE06's electronic permittivity can be far off.", "The remaining notes are on the crystal's structure and ground state.", "Another structure of this formula, a measured one (COD 9011999) in space group Fd-3m too but with its atoms arranged differently, lies 44 meV per atom below the crystal.", "At its size, the gap in r²SCAN is typically 20 to 40% too narrow, by our tests, and can be under half the real one."]}, "run_times": {"this_property": ["HSE06 single point (34 atoms, 2×2×2 k-mesh): 47 s on 16 vCPUs (AMD EPYC).", "HSE06 DFPT permittivity and Born charges with their ground state (34 atoms, 2×2×2 k-mesh): 13 min on 32 vCPUs (AMD EPYC).", "r²SCAN DFPT permittivity and Born charges with their ground state (34 atoms, 2×2×2 k-mesh): 2.3 min on 16 vCPUs (AMD EPYC).", "r²SCAN DFPT permittivity and Born charges with their ground state (34 atoms, 3×3×3 k-mesh, 4×4×4 k-mesh for the density and further k-points of its own for the field's response): 3.1 min on 16 vCPUs (AMD EPYC).", "Together these used 8.5 vCPU-hours."]}}